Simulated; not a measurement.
{"formula": "Cs3Cr2Cl9", "space_group": "P6_3/mmc", "property": "lattice thermal conductivity", "of": {"temperature_K": 300}, "method": {"name": "the phonons' Boltzmann equation with three-phonon, four-phonon and isotope scattering but none by spins, and wave-like tunnelling between branches, on forces from r²SCAN+U+rVV10", "program": "The DFT code, phono3py 4.13 and FourPhonon 1.3, with our own scripts for the force constants", "known_error": "In our test of r²SCAN near 300 K on 7 crystals with such strongly damped phonons, it was typically a factor of 1.4 from the measured value, and mostly too low. None of those was a metal or a magnet, or held hydrogen."}, "notes": ["The conductivity is a mean over directions, for the perfect lattice as it is at 0 K, whether or not that survives to this temperature.", "The force constants were fitted to the forces in 22 randomly displaced supercells, with Born charges found by perturbation theory with PBEsol+U, on the crystal as relaxed in that, with a U of 2.8 eV on Cr.", "The strongest bonds set the cubic forces' share, which says little of a loosely held atom.", "The carriers' medians are weighted by the heat that each mode carries, and that of the free path needn't be the product of the other two. These medians follow whichever modes still carry the heat, so more scattering can raise them.", "Branches are counted from the lowest at each wavevector.", "The phonons' mesh has 243 wavevectors, and a listed mode's share of the heat is that of all its equivalent wavevectors together. The modes nearest Γ also stand for the longer waves that the mesh misses, so their shares, and those of the lowest frequencies, depend on the mesh.", "Tunnelling between branches is in the conductivity, and is left out of the shares of the heat and of the medians.", "An element's sites are numbered in the order in which the structure lists them.", "The heat capacity and the diffusivity too are the vibrations' alone.", "Wavevectors q are in the reciprocal axes of the conventional cell.", "The remaining notes are on the crystal's structure and ground state.", "In our tests on five chlorides and bromides, the gap in r²SCAN with a U was up to 1.5 eV too narrow.", "r²SCAN+U+rVV10 can choose the wrong magnetic order, or give one to a crystal that really has none."], "caution": "Some of these results are doubtful; see the notes after them.", "values": {"conductivity_W_per_m_K": 0.73, "conductivity_by_axis_W_per_m_K": {"a": 0.76, "b": 0.76, "c": 0.66}, "isotopically_pure_conductivity_W_per_m_K": 0.74, "conductivity_in_100_nm_grains_W_per_m_K": 0.6, "conductivity_by_axis_within_one_100_nm_grain_W_per_m_K": {"a": 0.62, "b": 0.62, "c": 0.55}, "frequency_below_which_heat_is_carried_in_100_nm_grains_cm-1": {"50%": 32, "90%": 71}, "percent_of_heat_by_the_lowest_three_branches_in_100_nm_grains": 50, "lattice_thermal_diffusivity_mm2_per_s": 0.53, "isochoric_heat_capacity_MJ_per_m3_K": 1.38, "heat_carriers": {"median_free_path_nm": 16, "median_speed_km_per_s": 1.5, "median_lifetime_ps": 8.0, "percent_of_heat_capacity_that_carries_half_the_heat": 0.83}, "frequency_below_which_heat_is_carried_cm-1": {"50%": 26, "90%": 62}, "percent_of_heat_by_frequency_cm-1": {"0 to 20": 37, "20 to 40": 36, "40 to 60": 16, "60 to 80": 5, "80 to 100": 1, "100 to 120": 0, "120 to 140": 0, "140 to 160": 0, "over 160": 5}, "percent_of_heat_by_branch": {"1": 19, "2": 20, "3": 17, "4": 6, "5": 13, "6": 6, "7 to 84": 19}, "modes_that_carry_the_most_heat": [{"branch": 3, "at": "q = (1/9, 0, 0)", "equivalent_wavevectors": 6, "frequency_cm-1": 18, "speed_km_per_s": 2.9, "lifetime_ps": 24, "percent_of_heat": 7.2}, {"branch": 2, "at": "q = (1/9, 0, 1/3)", "equivalent_wavevectors": 12, "frequency_cm-1": 16, "speed_km_per_s": 1.7, "lifetime_ps": 22, "percent_of_heat": 4.7}, {"branch": 2, "at": "q = (1/9, 0, 0)", "equivalent_wavevectors": 6, "frequency_cm-1": 10, "speed_km_per_s": 1.6, "lifetime_ps": 49, "percent_of_heat": 4.6}, {"branch": 1, "at": "q = (1/9, 0, 1/3)", "equivalent_wavevectors": 12, "frequency_cm-1": 14, "speed_km_per_s": 1.6, "lifetime_ps": 26, "percent_of_heat": 4.5}, {"branch": 1, "at": "q = (1/9, 0, 0)", "equivalent_wavevectors": 6, "frequency_cm-1": 9, "speed_km_per_s": 1.5, "lifetime_ps": 48, "percent_of_heat": 4.0}, {"branch": 5, "at": "q = (1/9, 0, 1/3)", "equivalent_wavevectors": 12, "frequency_cm-1": 24, "speed_km_per_s": 2.1, "lifetime_ps": 11, "percent_of_heat": 3.4}, {"branch": 3, "at": "q = (0, 0, 1/3)", "equivalent_wavevectors": 2, "frequency_cm-1": 18, "speed_km_per_s": 2.8, "lifetime_ps": 24, "percent_of_heat": 2.8}, {"branch": 5, "at": "q = (2/9, 0, 1/3)", "equivalent_wavevectors": 12, "frequency_cm-1": 37, "speed_km_per_s": 2.5, "lifetime_ps": 7.0, "percent_of_heat": 2.3}], "heat_capacity_weighted_anharmonic_linewidth_percent_of_frequency": 4.2, "cubic_forces_at_classical_thermal_displacements_percent_of_harmonic": 21, "four_phonon_percent_of_heat_carrying_phonons_scattering": 12, "tunnelling_percent_of_conductivity": 16}, "structure": {"cell": {"a": 7.155, "c": 17.73}, "sites": [["Cs", "2b", 0, 0, 0.25], ["Cs", "4f", "1/3", "2/3", 0.0771], ["Cr", "4f", "1/3", "2/3", 0.661], ["Cl", "6h", 0.5159, 0.0318, 0.25], ["Cl", "12k", 0.1776, 0.3552, 0.5914]], "relaxed_in": "r²SCAN+U+rVV10 (U = 1 eV on Cr)", "starting_structure": "a measured one from the Crystallography Open Database"}, "ground_state": {"method": "r²SCAN+U+rVV10", "program": "dft", "energy_above_hull_meV_per_atom": 0, "magnetic_order": "antiferromagnetic"}, "notes_on_the_results": {"notes": ["The forces are those of the antiferromagnetic state that was calculated, at 0 K. Its spins then have less symmetry than the crystal, so the fit averages the force constants over their domains, and misses the harmonic forces by 0.4%. Heat that the spins carry is left out, and so is their scattering of phonons. That scattering would lower the lattice's part, above all where the spins are disordered. In our test at 300 K, MnF₂, MnO and MnTe, and NiO and Fe₂O₃ with a U, came out at 0.7 to 1.4 times their measured conductivities, but Cr₂O₃ at 3.4 times.", "The conductivity would be 14% higher without four-phonon scattering, and 1% lower in the relaxation-time approximation.", "Our own correction for the longest sound waves, which phono3py's mesh samples poorly, gives 12% of the conductivity.", "The grains' walls are taken to scatter every phonon. The conductivity in grains includes 0.12 W/(m K) of tunnelling, which was calculated again with the walls' scattering added to the modes' widths. The values by axis within one grain include tunnelling.", "Tunnelling isn't calculated again for the mean values without four-phonon scattering and with one isotope of each element, but is held at 0.12 W/(m K).", "By the fitted force constants, the lowest optical mode at Γ is 26 cm⁻¹, moving the atoms mostly perpendicular to c, with 46% of its kinetic energy on Cs (24% on Cs1 and 22% on Cs2), 40% on Cl (23% on Cl2 and 17% on Cl1) and 15% on Cr; and the lowest mode of the waves that double the cell, at A, is 14 cm⁻¹, moving the atoms mostly perpendicular to c, with 49% of its kinetic energy on Cs (33% on Cs2 and 16% on Cs1), 38% on Cl (26% on Cl2 and 13% on Cl1) and 12% on Cr. Under 40 cm⁻¹ the fit can be off by tens of cm⁻¹, and can hide a weak instability. A mode can be low because its atoms are heavy, so these shares needn't show which atom is held most loosely.", "At 300 K its phonons are strongly damped. Heat then also shifts their frequencies, which is left out, and can change the value by a third or more.", "A separate calculation of its harmonic spectrum, by frozen waves, found no imaginary mode at its own wavevectors."]}, "run_times": {"this_property": ["Drawing of randomly displaced supercells: 3 s on 4 vCPUs (AMD EPYC).", "r²SCAN+U+rVV10 single point, 26 runs (spin-polarised): from 51 s (168 atoms, 1 k-point) to 4.5 min (280 atoms, 2 k-points) on 16 vCPUs (AMD EPYC), summing to 50 min.", "PBEsol+U single point, 2 runs (56 atoms, spin-polarised): 15 s (8 k-points) and 32 s (30 k-points) on 16 vCPUs (AMD EPYC).", "PBEsol+U relaxation (56 atoms, 8 k-points, spin-polarised, 6 steps): 28 s on 16 vCPUs (AMD EPYC).", "PBEsol+U single point with band energies, 2 runs (56 atoms, 30 k-points, spin-polarised): 78 s (bands at 30 k-points) and 86 s (bands at 29 k-points) on 16 vCPUs (AMD EPYC).", "PBEsol+U DFPT permittivity and Born charges with their ground state (56 atoms, 12 k-points, further k-points of its own for the field's response, spin-polarised): 2.5 min on 16 vCPUs (AMD EPYC).", "phono3py and FourPhonon, phonon Boltzmann transport with three-phonon scattering and randomly sampled four-phonon processes, after a fit of force constants to given forces (28 atoms, 243 three-phonon q-points): 3.5 min on 16 vCPUs (AMD EPYC).", "Together these used 16 vCPU-hours."]}}